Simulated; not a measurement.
{"formula": "YTaO4", "space_group": "C2/c", "property": "point defect", "of": {"defect": "Cl on O's site", "site": ["O", "8f", 0.1575, 0.2903, 0.6607]}, "method": {"name": "HSE06 supercell at one k-point, with the atoms held where r²SCAN left them after a search in PBEsol, and corrected for its size", "program": "VASP 6.6.1, with our DFT code for the band gap and the permittivities, and pydefect 0.10.1 for the correction", "known_error": "Twenty donors' levels were 0.13 eV from measured ones on average, but the eight deeper than 0.1 eV were 0.3 off and the worst 1.2."}, "notes": ["VASP then ran HSE06 on six of the defect's structures and on the perfect cell, with the atoms held. Those are the states that were stable in r²SCAN or might become so, and the hybrid hasn't tested any other charge. The valence-band top is the perfect cell's highest level, moved by r²SCAN's step from its k-point to the true top, and the gap of 5.7 eV is HSE06's by our DFT code. These values leave out spin–orbit coupling, which hardly changes the ground state's gap.", "Only the nearest neighbours are listed, so longer bonds may be left out.", "In such a compound of Ta, HSE06's gap may be too wide as well as too narrow, and the levels' depths err with it.", "The remaining notes are on the crystal's structure and ground state.", "In a wide-gap oxide of Ti, V, Nb, Ta, Mo or W, the gap in r²SCAN is typically 0 to 15% below the measured edge of absorption, by our tests."], "caution": "Some of these results are doubtful; see the notes after them.", "values": {"host_band_gap_eV": 5.71, "stable_charges": [1, -1], "further_charges_may_be_stable": true, "transition_levels": [{"charges": "+1/-1", "above_valence_band_eV": 4.5, "below_conduction_band_eV": 1.22}]}, "structure": {"cell": {"a": 6.99, "b": 10.966, "c": 5.06, "beta": 130.65}, "sites": [["Y", "4e", 0, 0.1314, 0.25], ["Ta", "4e", 0, 0.6018, 0.25], ["O", "8f", 0.1575, 0.2903, 0.6607], ["O", "8f", 0.2426, 0.4686, 0.2118]], "relaxed_in": "r²SCAN", "starting_structure": "a calculated one from the Materials Project"}, "ground_state": {"method": "r²SCAN", "program": "our DFT code", "energy_above_hull_meV_per_atom": 0, "magnetic_order": "none"}, "notes_on_the_results": {"notes": ["Charges from +1 to −3 were calculated, in a supercell of 60 atoms whose images lie 9.8 Å apart. There, at one mean-value k-point, away from Γ, VASP relaxed 16 defect structures with PBEsol, and then, with r²SCAN, the best at each charge that the defect held. A relaxation stops, often at its first step in the second functional, once it is predicted to gain under 4 meV more in the first or 8 meV in the second, and that gain is counted. One that runs out of steps may have up to 50 meV left. The size correction (after Kumagai and Oba) uses a static permittivity of 13 to 29 by axis. Of two sites it is on the one that is lowest at a charge of +1, by 0.19 eV in PBEsol. Its other charges were started only there, and on another site its levels may differ.", "The study in r²SCAN has these doubts. At a charge of −3, but for the move of the conduction-band bottom to HSE06's, electrons are bound hardly more deeply than in the perfect crystal, if at all, and may lie on the host. So that charge isn't counted. A charge more negative than −1 would be unusual for this defect, and isn't counted. Its last electrons may be trapped on the host's atoms beside it. By this method an electron also traps itself in the perfect crystal, by 0.62 eV, so no more than the rest of its depth binds it to the defect. Whether a charge more negative than −1 is stable isn't known, since that turns on an energy that this method can't give. The hybrid ran only on its structures, so a level beside a charge of −2 and −3 isn't settled here either.", "As the Fermi level rises through the gap, the defect's charge seems to go from +1 to −1, then −2. (+1/−1) lies 4.50 eV above the valence-band top and 1.22 eV below the conduction-band bottom. It takes more than one electron at once, but there the charge 0 lies 0.03 eV higher, so near that a negative U isn't shown. (−1/−2) isn't settled, and came out 5.10 eV above the valence-band top and 0.61 eV below the conduction-band bottom.", "Counting from the valence-band top, the study from r²SCAN's energies, in the same gap, has (+1/0) at 4.26 eV; (0/−1) unsettled at 4.78 eV; (−1/−2) at 5.02 eV; (−2/−3) at 5.64 eV. That study's energy at a charge of 0 isn't plain r²SCAN's, whose self-interaction tends to spread a carrier. The trapped electron's energy is taken from its orbital, as calculated in the same structure without that carrier. Not all of that study's levels are settled.", "At a charge of +1, it has 1 Ta at 2.35 Å, 2 Y at 2.57 to 2.60 Å and 6 O at 2.75 to 2.82 Å, where O had 1 Ta at 1.86 Å, 2 Y at 2.29 to 2.36 Å and 6 O at 2.69 to 2.91 Å. At a charge of −1, it has 2 Ta at 2.43 to 2.96 Å, 2 Y at 2.61 Å and 7 O at 2.80 to 2.95 Å, where O had 2 Ta at 1.86 to 3.10 Å, 2 Y at 2.29 to 2.36 Å and 7 O at 2.69 to 2.91 Å, and lies 0.3 Å off the site. At a charge of −2, with one unpaired electron and 73% of the atoms' spin on two Ta, it has 2 Ta at 2.43 to 2.96 Å, 2 Y at 2.59 to 2.63 Å and 7 O at 2.81 to 2.94 Å, where O had 2 Ta at 1.86 to 3.10 Å, 2 Y at 2.29 to 2.36 Å and 7 O at 2.69 to 2.91 Å.", "At a charge of −3, HSE06 leaves a force of 0.9 eV/Å, net of any in the perfect cell, on an atom of a localised state that misses being stable by 0.05 eV, so that state might gain up to some tenths of an eV by relaxing. With self-interaction taken out, the study in r²SCAN traps an electron 1.46 eV from the conduction-band bottom, at a charge of 0. Methods can differ by half an eV or more on such a carrier, even on one structure.", "Another form of this crystal is 4 meV per atom lower, so this one may be unstable to a distortion that this supercell can't hold."]}, "run_times": {"this_property": ["Our DFT code, r²SCAN single point (12 atoms, 75 k-points): 8 s on 4 vCPUs (AMD EPYC).", "Our DFT code, HSE06 single point with band energies (12 atoms, 45 k-points, bands at 4 k-points): 39 s on 16 vCPUs (AMD EPYC).", "Our DFT code, r²SCAN single point with band energies (12 atoms, 147 k-points, bands at 4 k-points): 11 s on 4 vCPUs (AMD EPYC).", "Our DFT code, r²SCAN DFPT Γ-point phonons, permittivity and Born charges with their ground state (12 atoms, 75 k-points, further k-points of its own for the field's response): 18 s on 16 vCPUs (AMD EPYC).", "pydefect, finite-size charge corrections, 26 runs: 2 to 3 s each on 4 vCPUs (AMD EPYC), summing to 67 s.", "Its runs, timed or not, include those on the perfect crystal, and the semilocal search for the defect's structures."]}}